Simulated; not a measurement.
{"formula": "MnTiO3", "space_group": "R-3", "property": "the optical frequencies, with the atoms that move in each", "method": {"name": "lattice dynamics at Γ, starting from the crystal as relaxed in r²SCAN+rVV10", "program": "our DFT code", "run_in": "r²SCAN+rVV10", "as_run": ["Our DFT code calculated the vibrations at Γ from displacements in r²SCAN+rVV10, for the relaxed crystal, in its magnetic order."], "in_general": "The harmonic frequencies at the zone centre of the primitive cell are calculated in the ground state's own method and magnetic order, for a metal or an insulator. They leave out the longitudinal shift, anharmonicity and the rest of the zone, so they can't show that a crystal is stable. Against 15 or more crystals' measurements, r²SCAN's and HSE06's highest frequency was typically 2 or 3% off, more if soft. Our DFT code gives the force constants, or VASP the forces on displaced atoms, from which our own scripts take them. The scripts impose the crystal's symmetry and the acoustic sum rule, and find the modes."}, "notes": ["Our DFT code calculated the vibrations at Γ from displacements in r²SCAN+rVV10, for the relaxed crystal, in its magnetic order."], "structure": {"cell": {"a": 5.106, "c": 14.146}, "sites": [["Mn", "6c", 0, 0, 0.1419], ["Ti", "6c", 0, 0, 0.3532], ["O", "18f", 0.0155, 0.3745, 0.9218]], "relaxed_in": "r²SCAN+rVV10", "starting_structure": "a measured one from the Crystallography Open Database"}, "values": {"lowest_optical_vibration_at_Γ_in_cm⁻¹": 166, "highest_vibration_at_Γ_without_the_longitudinal_shift_in_cm⁻¹": 670}, "notes_on_the_results": {"notes": ["Optical vibrations at Γ in cm⁻¹, each with the element that has the largest share of its kinetic energy: 166 (88% Mn), 198 (×2, 90% Mn), 215 (×2, 58% Mn), 226 (53% Mn), 241 (88% Ti), 266 (×2, 93% O), 289 (×2, 73% O), 331 (×2, 53% Ti), 362 (98% O), 368 (71% O), 410 (×2, 92% O), 466 (×2, 71% O), 476 (99% O), 479 (59% O), 516 (×2, 86% O), 601 (×2, 86% O), 657 (99% O), 670 (95% O). In a polar crystal these are the transverse frequencies.", "Each element's frequency in cm⁻¹, if one of its atoms moved in every primitive cell, all in step, with the other atoms held, as a root mean square over sites and directions: Mn 200, Ti 341 and O 443. The root mean square of all the frequencies at Γ, with the three acoustic ones as zero, is 386 cm⁻¹."]}, "run_times": {"this_calculation": ["Our DFT code, r²SCAN+rVV10 finite-difference Γ-point phonons with their ground state (10 atoms, 162 k-points, spin-polarised): 7.8 min on 16 vCPUs (Intel Xeon)."]}}